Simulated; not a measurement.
{"formula": "Li3Nb4VO12", "space_group": "P1", "property": "relaxed structure and formation energy", "method": {"name": "r²SCAN+U (U = 1 eV on V)", "program": "dft", "known_error": "On oxides and halides with a U in our tests, it missed measured formation enthalpies by 0.03 eV per atom and volumes by 1% on average. Its competing phases and elements may have used any of our builds. Put on one zero, their energies agreed within 0.13 meV per atom in nine of ten, but about one magnetic run in fifty ended in another state."}, "notes": ["A learned potential took the relaxation's first steps, and DFT finished it. No distortion of lower symmetry was looked for, except any that an order of spins or orbitals brings, so the crystal may be unstable against one.", "The hull is built from a list of measured and predicted phases of these elements, in the same method. Most of those were relaxed by a learned potential and then loosely by DFT, which in a few left the potential's cell as it was.", "The energies of the metals with a U, and of O₂, F₂ and Cl₂, each have a shift that is fitted to measured formation enthalpies.", "The states at the Fermi level are averaged over about 0.1 eV.", "A label such as Li1 counts that element's sites, in the structure's order.", "The formation energy is relative to bcc Li, bcc Nb, V's fitted energy and O₂'s fitted energy.", "Our list of phases has no other structure of this formula, so none was compared.", "The relaxed crystal is itself among the listed phases, one from the Materials Project.", "r²SCAN+U can choose the wrong magnetic order, or give one to a crystal that really has none."], "caution": "Some of these results are doubtful; see the notes after them.", "structure": {"cell": {"a": 5.151, "b": 5.548, "c": 7.551, "alpha": 95.49, "beta": 90.03, "gamma": 90.2}, "sites": [["Li", "1a", 0, 0, 0], ["Li", "1a", 0.0036, 0.9986, 0.5051], ["Li", "1a", 0.4992, 0.5009, 0.506], ["Nb", "1a", 0.0044, 0.5623, 0.7111], ["Nb", "1a", 0.4977, 0.0694, 0.2238], ["Nb", "1a", 0.5077, 0.0615, 0.7165], ["Nb", "1a", 0.9969, 0.5783, 0.2183], ["V", "1a", 0.4976, 0.4627, 0.0207], ["O", "1a", 0.1314, 0.6007, 0.9572], ["O", "1a", 0.177, 0.9044, 0.2668], ["O", "1a", 0.1959, 0.2834, 0.6367], ["O", "1a", 0.3029, 0.7835, 0.6408], ["O", "1a", 0.3222, 0.407, 0.2674], ["O", "1a", 0.3666, 0.1041, 0.9588], ["O", "1a", 0.6289, 0.0967, 0.4617], ["O", "1a", 0.6771, 0.4142, 0.7706], ["O", "1a", 0.6858, 0.7757, 0.1356], ["O", "1a", 0.8056, 0.2784, 0.1355], ["O", "1a", 0.8197, 0.91, 0.7665], ["O", "1a", 0.8719, 0.5984, 0.4601]], "relaxed_in": "r²SCAN+U (U = 1 eV on V)", "before_relaxation": {"source": "a calculated one from the Materials Project", "space_group": "P1", "cell": {"a": 5.23, "b": 5.647, "c": 7.668, "alpha": 95.62, "beta": 90.02, "gamma": 90.21}, "sites": [["Li", "1a", 0, 0, 0], ["Li", "1a", 0.003, 0.997, 0.505], ["Li", "1a", 0.4992, 0.4994, 0.506], ["Nb", "1a", 0.0046, 0.5626, 0.7098], ["Nb", "1a", 0.4969, 0.0707, 0.2237], ["Nb", "1a", 0.5075, 0.0624, 0.7162], ["Nb", "1a", 0.9965, 0.5788, 0.2163], ["V", "1a", 0.4986, 0.4651, 0.021], ["O", "1a", 0.1352, 0.6039, 0.9555], ["O", "1a", 0.177, 0.9069, 0.2639], ["O", "1a", 0.1959, 0.2862, 0.6351], ["O", "1a", 0.3033, 0.7865, 0.6402], ["O", "1a", 0.3223, 0.4088, 0.2664], ["O", "1a", 0.3655, 0.1091, 0.9576], ["O", "1a", 0.6276, 0.1016, 0.4609], ["O", "1a", 0.6772, 0.4174, 0.7715], ["O", "1a", 0.6856, 0.7782, 0.1338], ["O", "1a", 0.806, 0.28, 0.1341], ["O", "1a", 0.8199, 0.9125, 0.7652], ["O", "1a", 0.8739, 0.6013, 0.4587]]}}, "values": {"formation_energy_eV_per_atom": -2.8, "energy_above_hull_meV_per_atom": 30, "band_gap_eV": 0.0, "states_at_fermi_level_per_eV_per_atom": 0.21, "unenhanced_sommerfeld_coefficient_mJ_per_K2_per_mol_of_atoms": 0.49, "density_g_per_cm3": 4.91, "volume_Å3_per_atom": 10.74, "magnetic_order": "ferromagnetic", "kind_of_order_is_decided_in_this_method": true, "net_moment_μB_per_formula_unit": 2.01, "dimensions_of_bonding": 3, "is_polar": true, "nearest_neighbours_Å": {"Nb–O": 1.87, "Li–O": 2.01, "V–O": 2.1}, "neighbours": {"Li1": "6 O (3 at 2.01 to 2.04 and 3 at 2.31 to 2.33 Å) [LiO₆ octahedron, uneven bonds, angles 73 to 110°]", "Li2 and Li3": "6 O at 2.03 to 2.34 Å [LiO₆ octahedron, uneven bonds, angles 74 to 110°]", "Nb1, Nb2, Nb3 and Nb4": "6 O at 1.87 to 2.16 Å [NbO₆ octahedron, uneven bonds, angles 80 to 100°]", "V": "6 O (2 at 2.10, 2 at 2.11 and 2 at 2.12 Å) [VO₆ octahedron, angles 81 to 102°]", "O1, O8 and O9": "2 Nb at 1.94 to 2.14 Å, 1 V at 2.10 to 2.11 Å and 1 Li at 2.29 to 2.33 Å", "O2, O7 and O12": "2 Nb at 1.91 to 2.05 Å and 2 Li (1 at 2.03 to 2.04 and 1 at 2.31 to 2.34 Å)", "O3": "2 Nb at 1.88 and 2.15 Å and 2 Li at 2.04 and 2.26 Å", "O4": "2 Nb at 1.91 and 2.07 Å and 2 Li at 2.06 and 2.26 Å", "O5, O6 and O10": "2 Nb at 1.96 to 2.14 Å, 1 Li at 2.01 to 2.04 Å and 1 V at 2.11 to 2.12 Å", "O11": "2 Nb at 1.87 and 2.16 Å and 2 Li at 2.01 and 2.28 Å"}, "shortest_distances_of_other_pairs_Å": {"Nb–V": 2.78, "Li–Nb": 2.99, "Li–V": 3.61, "Nb–Nb": 3.73, "Li–Li": 3.74}, "lowest_mixture_of_other_formulas": [{"formula": "LiNbO3", "space_group": "R3c", "share_of_atoms": 0.6, "formation_energy_eV_per_atom": -2.885, "structure_is_from": "the Materials Project"}, {"formula": "Nb2VO6", "space_group": "P2_1/c", "share_of_atoms": 0.18, "formation_energy_eV_per_atom": -2.875, "structure_is_from": "our own calculations"}, {"formula": "LiNbO2", "space_group": "P6_3/mmc", "share_of_atoms": 0.12, "formation_energy_eV_per_atom": -2.681, "structure_is_from": "the Materials Project"}, {"formula": "NbV3O6", "space_group": "R3", "share_of_atoms": 0.1, "formation_energy_eV_per_atom": -2.595, "structure_is_from": "our own calculations"}], "energy_above_that_mixture_meV_per_atom": 30}, "notes_on_the_results": {"notes": ["Through its 6 O, Li1 shares a face with 1 Nb, edges with 3 Nb, and corners with 2 Li (Li–O–Li 121 to 122°), 3 Nb and 4 V. Through its 6 O, Li2 shares a face with 1 Nb, edges with 3 Nb, and corners with 6 Li (Li–O–Li 121 to 123°) and 3 Nb. Through its 6 O, Li3 shares a face with 1 Nb, edges with 3 Nb, and corners with 4 Li (Li–O–Li 121 to 123°), 3 Nb and 2 V. Through its 6 O, each Nb shares faces with 0 to 1 Li and 0 to 1 V, edges with 1 to 3 Li and 0 to 2 V, and corners with 1 to 3 Li, 6 Nb (Nb–O–Nb 135 to 145°) and 0 to 2 V. Through its 6 O, V shares a face with 1 Nb, edges with 3 Nb, and corners with 6 Li and 3 Nb.", "Occupations of the d shells' natural orbitals, out of 1 for each spin, with U = 1 eV on V: V, majority 0.95, 0.94, 0.81, 0.17 × 2 and minority 0.15 × 2, 0.09, 0.05 × 2.", "The electrons with a U may settle in several states, and this is the lowest that a search found in this cell.", "Its Fermi level lies about 0.5 eV above a gap of about 0.5 eV, with 1 electron between them for every 20 atoms.", "The crystal comes out as a metal with its U, which suits insulators: a U favours moments, and an order of charges or orbitals that would open a gap can be missed."]}, "run_times": {"relaxation_and_ground_state": ["The learned potential PET-OMat, first guess at the structure, which DFT may not use (20 atoms): 16 s on 4 vCPUs (AMD EPYC).", "r²SCAN+U single point, 19 runs: from 6 s (20 atoms, 90 k-points, light settings) to 4.2 min (80 atoms, 128 k-points, spin-polarised) on 16 vCPUs, summing to 16 min.", "r²SCAN+U single point, 2 runs (20 atoms, 24 k-points, spin-polarised, light settings): 20 to 21 s each on 4 vCPUs (Intel Xeon).", "r²SCAN+U search for the lowest filling of the orbitals, 2 runs (20 atoms, 12 k-points, spin-polarised, light settings): 20 to 23 s each on 4 vCPUs (Intel Xeon).", "r²SCAN+U relaxation, 3 runs (spin-polarised): from 1.7 min (20 atoms, 168 k-points, 7 steps) to 7.2 min (80 atoms, 48 k-points, 8 steps) on 16 vCPUs (Intel Xeon), summing to 11 min.", "r²SCAN+U single point with band energies, 2 runs (20 atoms, 512 k-points, spin-polarised): 78 s (bands at 29 k-points) and 3.4 min (bands at 535 k-points) on 16 vCPUs (Intel Xeon).", "Together these used 8.7 vCPU-hours."]}}